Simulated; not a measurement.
{"formula": "K3LiIrO4", "space_group": "C2/c", "property": "dielectric response", "method": {"name": "r²SCAN finite displacements for the vibrations and the Born charges, by forces and Berry phases, and HSE06 perturbation theory for the electronic permittivity, at 0 K, in its magnetic order", "program": "dft", "known_error": "In our tests of this method on magnetic insulators in which HSE06 gave a value, most of them with a U, the electronic permittivity was typically 5% from the measured one (12 crystals, whose mean errors reached 10%), and the static one typically 7% (15, many measured at room temperature, whose mean errors reached 21%), but no tested crystal had a moment on a 4d or 5d metal."}, "notes": ["Perturbation theory here doesn't take r²SCAN with spin, so the electronic permittivity is HSE06's, on the same structure.", "The indices and the reflectance, at normal incidence, hold well below the gap and above the vibrations, and the polarisability is by Clausius and Mossotti's relation. A single permittivity is a mean over directions, and the single index and the reflectance follow from the mean electronic permittivity. The principal indices are listed lowest first, and the birefringence is their spread.", "Tensors have x along a and y in the plane of a and b, and a Born tensor is that of the atom at its site's listed position, with a row for each direction of the field. An element's sites are numbered in the structure's order.", "The listed frequencies are harmonic, at Γ and transverse, with each degenerate set given once. Stability away from Γ wasn't calculated.", "The values leave out spin–orbit coupling.", "The remaining notes are on the crystal's structure and ground state.", "With spin–orbit coupling a gap in r²SCAN is usually too narrow, so it needn't be nearer the real one than the gap without.", "The magnetic orders were compared without spin–orbit coupling, which is strong on Ir, and can change which is lowest.", "r²SCAN can choose the wrong magnetic order, or give one to a crystal that really has none."], "caution": "Some of these results are doubtful; see the notes after them.", "structure": {"cell": {"a": 10.671, "b": 9.657, "c": 5.876, "beta": 104.23}, "sites": [["K", "4e", 0, 0.0953, 0.25], ["K", "8f", 0.1545, 0.4111, 0.4751], ["Li", "4e", 0, 0.7691, 0.25], ["Ir", "4c", 0.25, 0.25, 0], ["O", "8f", 0.0886, 0.3237, 0.0296], ["O", "8f", 0.1575, 0.1381, 0.7436]], "relaxed_in": "r²SCAN", "starting_structure": "a calculated one from the Materials Project"}, "values": {"static_permittivity": 9.3, "electronic_permittivity": 3.24, "ionic_permittivity": 6.06, "refractive_index": 1.8, "principal_refractive_indices": [1.731, 1.755, 1.906], "birefringence": 0.175, "reflectance_below_the_gap": 0.082, "electronic_polarisability_Å3_per_formula_unit": 15.0, "static_permittivity_tensor": [[9.44, 0, 2.31], [0, 7.1, 0], [2.31, 0, 11.4]], "electronic_permittivity_tensor": [[3.55, 0, 0.2], [0, 3.0, 0], [0.2, 0, 3.17]], "born_charges_e": [{"site": "K1", "mean": 1.32, "tensor": [[1.34, 0, -0.06], [0, 1.32, 0], [0.15, 0, 1.29]]}, {"site": "K2", "mean": 1.19, "tensor": [[1.13, 0.07, -0.12], [0.06, 1.26, 0.12], [-0.23, -0.02, 1.19]]}, {"site": "Li", "mean": 0.81, "tensor": [[1.27, 0, 0.56], [0, 0.39, 0], [0.55, 0, 0.75]]}, {"site": "Ir", "mean": 2.48, "tensor": [[4.0, -0.75, 0.86], [-0.76, 1.46, 2.24], [0.95, 2.22, 1.98]]}, {"site": "O1", "mean": -1.76, "tensor": [[-2.97, 0.68, 0.03], [0.67, -1.24, -0.18], [0.01, -0.22, -1.07]]}, {"site": "O2", "mean": -1.74, "tensor": [[-1.47, -0.26, -0.6], [-0.29, -1.6, -0.95], [-0.6, -0.91, -2.13]]}], "infrared_active_frequencies_cm-1": [61, 81, 84, 102, 111, 116, 121, 131, 137, 145, 151, 175, 183, 220, 240, 256, 328, 341, 363, 433, 488, 505, 553, 595, 609, 627, 635], "permittivity_that_each_adds": [1.6, 0.06, 0.35, 0.91, 0.0, 0.08, 0.04, 0.51, 0.1, 0.31, 0.5, 0.01, 0.01, 0.03, 0.16, 0.16, 0.01, 0.05, 0.06, 0.0, 0.0, 0.01, 0.68, 0.17, 0.22, 0.01, 0.02], "other_optical_frequencies_cm-1": [79, 93, 107, 113, 121, 133, 137, 139, 147, 159, 175, 188, 197, 245, 259, 387, 458, 475, 491, 614, 617, 622, 710, 711], "highest_polar_longitudinal_frequency_cm-1": 708}, "ground_state": {"method": "r²SCAN", "program": "dft", "energy_above_hull_meV_per_atom": 0, "magnetic_order": "antiferromagnetic"}, "notes_on_the_results": {"notes": ["Of the 6.06 that the ions add to the mean permittivity, 1.60 comes from the vibration at 61 cm⁻¹ (kinetic energy 79% K and 14% Ir), 0.91 from that at 102 cm⁻¹ (79% K and 16% Ir) and 0.68 from that at 553 cm⁻¹ (55% O and 39% Li). The polar vibrations' mean frequency, weighted by what each adds and taken over inverse squares, is 95 cm⁻¹.", "The lowest optical vibration's kinetic energy is 79% K and 14% Ir, and the highest one's 100% O.", "Where the gap without exact exchange is narrow or closed, as it is here, HSE06's electronic permittivity can be far off.", "The structure's symmetry forbids piezoelectricity.", "For comparison, the crystal was relaxed again and calculated wholly in PBEsol, with a U of 2.5 eV on Ir. Its volume there is 1.1% smaller. Its gap on the k-mesh is then 1.07 eV. That gives a mean electronic permittivity of 3.63 and a static one of 10.9, with the lowest vibration at 54 cm⁻¹. That relaxation, and any run in PBEsol with phonons or Berry phases, count in this record's times, but not in its values.", "The remaining notes are on the crystal's structure and ground state.", "The ground state's band edges weren't searched for again with spin–orbit coupling, so its gap with that may be too wide.", "Without a U, the gap in r²SCAN of a compound with moments on an open d shell can be several times too narrow."]}, "run_times": {"this_property": ["r²SCAN finite-difference Γ-point phonons with their ground state (36 atoms, 54 k-points, spin-polarised): 17 min on 16 vCPUs (AMD EPYC).", "r²SCAN single point with Berry-phase polarisation, 28 runs (36 atoms, 112 k-points, spin-polarised): 28 s to 2.1 min each on 16 vCPUs (AMD EPYC), summing to 48 min.", "HSE06 single point (36 atoms, 16 k-points, spin-polarised): 70 s on 16 vCPUs (AMD EPYC).", "HSE06 DFPT permittivity and Born charges with their ground state (36 atoms, 16 k-points, further k-points of its own for the field's response, spin-polarised): 11 min on 32 vCPUs (AMD EPYC).", "PBEsol+U single point, 3 runs (36 atoms, spin-polarised): from 11 s (20 k-points) to 21 s (72 k-points) on 16 vCPUs (AMD EPYC), summing to 46 s.", "PBEsol+U search for the lowest filling of the orbitals (36 atoms, 6 k-points, spin-polarised, light settings): 13 s on 4 vCPUs (AMD EPYC).", "PBEsol+U relaxation (36 atoms, 20 k-points, spin-polarised, 5 steps): 19 s on 16 vCPUs (AMD EPYC).", "PBEsol+U single point with band energies, 2 runs (36 atoms, 72 k-points, spin-polarised): 38 s (bands at 26 k-points) and 65 s (bands at 70 k-points) on 16 vCPUs (AMD EPYC).", "PBEsol+U DFPT Γ-point phonons, permittivity and Born charges with their ground state (36 atoms, 54 k-points, further k-points of its own for the field's response, spin-polarised): 8.8 min on 16 vCPUs (AMD EPYC).", "Together these used 27 vCPU-hours."]}}